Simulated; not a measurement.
{"material": "amorphous Sn₃₆In₃₅Zr₁₇Zn₁₂ oxide", "nominal_atomic_percent": {"In": 12.94, "O": 63.03, "Sn": 13.31, "Zn": 4.44, "Zr": 6.28}, "how_its_cells_were_made": "The learned potential PET-MAD-S 1.6 cooled 6 melts of about 99 atoms (starting temperature 3500 to 4300 K) at 77 to 96 K/ps, with its pressure corrected to DFT's, to 45% of their starting temperature, and then to 300 K in a few ps. VASP, in r²SCAN+rVV10 without spin, then relaxed each glass's atoms and volume at 0 K. Springs kept the hot anions from pairing. So fast a quench leaves more disorder than a real glass has, and the composition may really crystallise or unmix.", "cell": "Number 3 of 6. One cell's values scatter about the glass's.", "atoms_in_the_cell": {"In": 12, "O": 62, "Sn": 13, "Zn": 4, "Zr": 7}, "structure": {"method": "A learned potential's quench, last relaxed in r²SCAN+rVV10 by our DFT code.", "cubic_cell_side_angstrom": 10.755, "positions_angstrom": {"In": [[8.29, 10.52, 0.85], [0.3, 8.26, 2.13], [10.52, 9.28, 9.49], [7.29, 7.14, 6.51], [1.98, 1.08, 7.11], [2.48, 6.85, 10.36], [4.14, 1.12, 2.02], [1.09, 4.61, 1.9], [8.69, 1.03, 8.34], [3.15, 4.55, 7.96], [10.73, 6.43, 8.0], [10.59, 8.95, 5.88]], "O": [[8.19, 1.75, 1.43], [3.96, 6.76, 8.61], [10.0, 10.05, 4.08], [9.83, 2.68, 7.65], [7.54, 2.64, 9.16], [2.75, 0.66, 0.51], [3.31, 4.76, 5.92], [0.32, 7.33, 4.24], [6.79, 0.21, 7.4], [1.55, 8.68, 10.43], [1.85, 2.9, 8.21], [1.58, 5.52, 9.02], [0.57, 5.36, 6.09], [5.21, 2.71, 4.59], [10.37, 1.55, 10.09], [2.62, 7.75, 6.37], [5.49, 7.62, 5.53], [9.92, 7.23, 9.85], [5.68, 7.47, 2.67], [1.58, 10.31, 5.52], [6.23, 7.92, 8.2], [8.84, 4.3, 5.75], [10.28, 9.84, 0.96], [6.53, 5.13, 6.63], [9.33, 7.04, 6.45], [9.71, 4.74, 8.94], [4.66, 9.94, 2.72], [1.57, 9.84, 2.83], [3.79, 1.91, 6.5], [10.02, 4.12, 0.75], [5.49, 5.06, 3.37], [3.37, 3.14, 2.38], [7.31, 9.41, 2.38], [6.66, 7.38, 0.24], [6.66, 0.45, 4.48], [1.91, 3.69, 0.19], [7.51, 5.66, 8.94], [7.11, 2.57, 6.31], [6.24, 10.42, 10.75], [4.59, 9.96, 5.5], [7.08, 4.86, 0.6], [7.78, 6.3, 4.32], [8.57, 10.07, 9.49], [10.5, 4.42, 3.49], [1.48, 6.62, 1.49], [0.45, 8.42, 7.73], [4.21, 9.91, 8.35], [7.83, 9.03, 5.35], [1.48, 10.75, 8.77], [4.65, 4.32, 9.42], [8.99, 6.62, 1.75], [5.24, 2.28, 0.68], [9.51, 1.86, 4.33], [2.98, 1.03, 3.81], [4.04, 8.47, 0.15], [7.8, 3.97, 3.1], [3.11, 7.65, 3.82], [2.52, 5.08, 3.58], [0.44, 1.91, 2.28], [4.08, 5.72, 0.81], [1.33, 2.3, 5.27], [9.68, 0.05, 6.69]], "Sn": [[9.38, 2.93, 2.49], [2.97, 9.98, 9.91], [7.2, 5.9, 2.39], [0.73, 0.75, 3.92], [4.03, 6.25, 2.75], [5.59, 1.18, 6.11], [8.52, 0.24, 5.11], [5.72, 8.89, 1.15], [3.88, 3.68, 0.44], [2.08, 6.31, 5.16], [8.89, 5.75, 10.63], [9.72, 5.84, 4.77], [3.08, 9.7, 4.16]], "Zn": [[6.46, 9.8, 8.91], [7.05, 2.83, 0.26], [10.41, 3.09, 5.84], [0.76, 0.75, 0.7]], "Zr": [[3.25, 3.11, 4.53], [8.01, 3.99, 7.77], [4.35, 8.27, 7.14], [0.32, 3.26, 9.48], [6.76, 4.09, 4.9], [5.75, 6.29, 9.63], [6.22, 9.08, 4.2]]}}, "density": {"method": "The volume that VASP's r²SCAN+rVV10 gave after the learned potential's quench.", "known_error": "It was 4% from the measured density (root mean square) in 45 oxide glasses and dense films.", "g_per_cm3": 6.42}, "thermal_conductivity": {"method": "Calculated by the harmonic theory of Allen and Feldman, in r²SCAN+rVV10 without spin, by our plane-wave PAW DFT code. That relaxed the cell's atoms again at its volume, to 0.003 eV/Å, and found its force constants by perturbation theory, at 500 eV and Γ. They were interpolated to 4×4×4 wavevectors, with the long-ranged forces of the Born charges. A mode's diffusivity sums its couplings to the others by the heat flux, and we gave that sum's delta function a Gaussian's standard deviation of 1.1 meV, which is four spacings of the lower half of the modes. The modes have Bose–Einstein statistics, and the structure is frozen at every temperature. Anharmonicity, the long free paths of sound waves, any electrons' heat and a film's interfaces are left out.", "known_error": "It usually reads low, and it failed its check on films. For about 55 bulk oxide glasses at room temperature, it gave a median 0.8 of the measured value, and 0.65 to 1.1 for eight in ten. About a quarter of those were measured as diffusivities, which we multiplied by our own heat capacities. For 19 oxide and nitride films the median was 0.8 too, but that range was 0.5 to 1.6, and it predicted the changes between one laboratory's films no better than assuming none. In–Zn and In–Ga–Zn oxides read 0.45 to 0.75, and no oxide of Hf or Zr could be checked. Other temperatures are nearly unchecked, and the cold values can be much lower still, as Si₃N₄'s was at 100 K.", "at_300_k_w_per_m_k": 0.814, "along_x_y_and_z_at_300_k_w_per_m_k": [0.789, 0.791, 0.863], "by_temperature_w_per_m_k": {"100 K": 0.428, "150 K": 0.577, "200 K": 0.685, "250 K": 0.761, "300 K": 0.814, "400 K": 0.88, "500 K": 0.916, "600 K": 0.937}}, "dielectric_response": {"method": "Perturbation theory in r²SCAN+rVV10 by our DFT code, on a shifted 2×2×2 mesh, with the ions' part from the harmonic modes at Γ. One soft mode can dominate that part in a cell.", "known_error": "These weren't themselves checked against measurements. In 356 oxide cells both constants were a median 2% above those of a method in VASP, whose static constant erred by about 25% against measured oxides. That one was 1.6 to 1.8 times too high for five of nine films with much La or Zr, and only 0.4 to 0.6 of the four highest measured constants, those of Nb₂O₅, SrTa₂O₆, LaLuO₃ and a bismuth borate.", "electronic_dielectric_constant": 4.41, "static_dielectric_constant": 16.6, "mean_born_charges_e": {"In": 3.39, "O": -2.2, "Sn": 4.04, "Zn": 2.3, "Zr": 4.88}}, "run_times": ["r²SCAN+rVV10 relaxation, perturbation theory with a field and Allen–Feldman sums in our DFT code (98 atoms): 645 s on 16 vCPUs (AMD EPYC)."]}